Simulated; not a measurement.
{"formula": "Y2GeO5", "space_group": "C2/c", "property": "surface energy and band edges", "of": {"face": "(1 0 -1)", "termination": "O, with O at 0.30 Å and Y at 0.51 Å beneath it as cut"}, "method": {"name": "r²SCAN on a slab, with HSE06 for the band edges that are marked so", "program": "dft", "known_error": "In our tests on ten faces, ionisation energies were on average 0.4 eV off in HSE06 and 0.8 in r²SCAN, and up to 1.1 and 1.7 too low (MgO), and seven faces' affinities 0.3 and 0.4 eV off on average, and up to 0.9 and 1.2; the surface energy is untested."}, "notes": ["The band edges are the crystal's own, and leave out the face's states in the gap.", "The cut breaks 13.6 Y–O (2.20 to 2.35 Å) bonds per nm², for the two new faces together.", "The slab is bare and stoichiometric. A learned potential (PET-OMat) chose its cut and starting positions, from which r²SCAN relaxed it, with its middle held. A reconstruction may have been missed.", "The remaining notes are on the crystal's structure and ground state.", "The gap in r²SCAN is typically 20 to 30% too narrow, by our tests."], "caution": "Some of these results are doubtful; see the notes after them.", "values": {"surface_energy_J_per_m2": 1.04, "ionisation_energy_eV": 7.36, "electron_affinity_eV": 2.54, "ionisation_energy_hse06_eV": 8.11, "electron_affinity_hse06_eV": 2.24, "gap_at_face_eV": 4.55, "filled_surface_states_above_valence_top_eV": 0.27, "tensile_surface_stress_averaged_over_directions_N_per_m": 0.6, "outer_atoms_move_out_from_slab_middle_A": {"O": -0.12}}, "structure": {"cell": {"a": 14.874, "b": 6.837, "c": 10.466, "beta": 121.89}, "sites": [["Y", "8f", 0.0351, 0.2422, 0.4648], ["Y", "8f", 0.1376, 0.1281, 0.837], ["Ge", "8f", 0.1847, 0.4056, 0.3086], ["O", "8f", 0.0168, 0.0973, 0.8973], ["O", "8f", 0.0841, 0.4958, 0.1344], ["O", "8f", 0.1167, 0.2028, 0.3232], ["O", "8f", 0.1965, 0.1541, 0.6757], ["O", "8f", 0.2042, 0.4259, 0.9461]], "relaxed_in": "r²SCAN", "starting_structure": "a measured one from the Crystallography Open Database", "slab": {"atoms": 96, "thickness_A": 15.4, "surface_cell": {"a": 6.84, "b": 12.9, "gamma": 90.0}}}, "ground_state": {"method": "r²SCAN", "program": "dft", "energy_above_hull_meV_per_atom": 0, "magnetic_order": "none"}, "notes_on_the_results": {"notes": ["The surface stress isn't converged with thickness: a thinner slab gives 0.8 N/m."]}, "run_times": {"this_property": ["The learned potential PET-OMat, first guess at the structure, which DFT may not use (32 atoms): 16 s on 4 vCPUs (AMD EPYC).", "The learned potential PET-OMat, screening and relaxations of candidate slabs, 3 runs (at most 128 atoms): from 3.3 min (1 face) to 11 min (14 faces) on 16 vCPUs, summing to 18 min.", "r²SCAN relaxation in a fixed cell, 6 runs (cell with vacuum): from 25 s (64 atoms, 6 k-points, 6 steps) to 76 s (96 atoms, 9 k-points, 6 steps) on 16 vCPUs (AMD EPYC), summing to 5.1 min.", "r²SCAN single point, 9 runs: from 11 s (32 atoms, 36 k-points) to 74 s (96 atoms, 9 k-points, cell with vacuum) on 16 vCPUs (AMD EPYC), summing to 4.3 min.", "r²SCAN single point, 3 runs: from 16 s (32 atoms, 3×3×3 k-mesh) to 31 s (64 atoms, 2 k-points, cell with vacuum) on 4 vCPUs (AMD EPYC), summing to 68 s.", "r²SCAN single point with band energies, 3 runs (96 atoms, cell with vacuum): from 72 s (6 k-points, bands at 14 k-points) to 1.8 min (9 k-points, bands at 15 k-points) on 16 vCPUs (AMD EPYC), summing to 4.3 min.", "r²SCAN single point with band energies, 2 runs (32 atoms, bands at 1 k-point): 12 s (12 k-points) and 15 s (18 k-points) on 4 vCPUs (AMD EPYC).", "HSE06 single point with band energies (32 atoms, 12 k-points, bands at 2 k-points): 30 s on 16 vCPUs (AMD EPYC).", "HSE06 single point, 3 runs (64 atoms, cell with vacuum): from 10 min (2 k-points) to 61 min (4 k-points) on 16 vCPUs (AMD EPYC), summing to 88 min.", "Together these used 32 vCPU-hours.", "These runs were for 3 cuts of its faces together."]}}